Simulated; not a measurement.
{"formula": "Ca3Ni3PdO8", "space_group": "R-3m", "property": "electric field gradients and quadrupole couplings", "method": {"name": "r²SCAN+U (U = 2.4 eV on Ni)", "program": "our DFT code", "known_error": "In our tests on 74 crystals, none a known magnet or with a U, 83 quadrupole couplings lay typically 10% from the measured ones, but small ones can be far off, and in four salts with nearly degenerate d orbitals Fe's Mössbauer splittings were mostly 1.6 to 3 times too large."}, "notes": ["The gradients are for atoms at rest. Vzz is the tensor's principal value of largest size. A coupling is the size of eQVzz/h, for the isotope's tabulated quadrupole moment Q (Stone, IAEA, INDC(NDS)-0833, 2021). A site's number counts its element's sites in the structure's order.", "The gradient at Ni is less sure than the known error says. In our repeats of gradients over 0.3 × 10²¹ V/m² that passed our other checks, our DFT code's and VASP's sizes differed by over a quarter at 17 of 48 sites of Ni and 12 of 44 of Ir, against 4% of all others.", "The gradients are those of the magnetic state, whose order, uneven filling of the orbitals or slight distortion can give a site a gradient or an asymmetry that the structure's symmetry forbids. Where it makes a site's atoms differ, the largest is given. An NQR line leaves out the hyperfine field of that order, which would split it.", "The remaining notes are on the crystal's structure and ground state.", "In our tests on oxides of divalent Mn or Ni, the gap in r²SCAN with a U was mostly too narrow, by up to 1.8 eV.", "r²SCAN+U can choose the wrong magnetic order, or give one to a crystal that really has none."], "values": {"sites": {"Ca": {"Vzz_1e21_V_per_m2": -2.99, "asymmetry": 0.22, "isotope": "43Ca", "quadrupole_coupling_size_MHz": 2.95, "highest_NQR_line_MHz": 0.63}, "Ni": {"Vzz_1e21_V_per_m2": 0.61, "asymmetry": 0.24, "isotope": "61Ni", "quadrupole_coupling_size_MHz": 2.38, "highest_NQR_line_MHz": 1.2}, "Pd": {"Vzz_1e21_V_per_m2": null}, "O1": {"Vzz_1e21_V_per_m2": -0.63, "asymmetry": 0.0, "Vzz_axis": "along c", "isotope": "17O", "quadrupole_coupling_size_MHz": 0.39, "highest_NQR_line_MHz": 0.117}, "O2": {"Vzz_1e21_V_per_m2": 10.1, "asymmetry": 0.12, "Vzz_axis": "towards a neighbouring Pd", "isotope": "17O", "quadrupole_coupling_size_MHz": 6.27, "highest_NQR_line_MHz": 1.88}}}, "structure": {"cell": {"a": 6.257, "c": 15.488}, "sites": [["Ca", "9d", 0.5, 0, 0.5], ["Ni", "9e", 0.5, 0, 0], ["Pd", "3a", 0, 0, 0], ["O", "6c", 0, 0, 0.2584], ["O", "18h", 0.1598, 0.8402, 0.0687]], "relaxed_in": "r²SCAN+U (U = 2.4 eV on Ni)", "starting_structure": "a calculated one from the Alexandria database"}, "ground_state": {"method": "r²SCAN+U", "program": "our DFT code", "energy_above_hull_meV_per_atom": 40, "magnetic_order": "antiferromagnetic"}, "notes_on_the_results": {"notes": ["In 10²¹ V/m², Vzz comes out as +0.77 (asymmetry 0.00) at Pd. That isn't given as a value, since it's what is left of large parts that cancel, on which our codes have disagreed.", "By Löwdin's projections, O1's p orbital along the axis of Vzz holds 1.72 electrons, and the two across it 1.72 each on average; O2's p orbital along the axis of Vzz holds 1.50 electrons, and the two across it 1.77 each on average. These counts move charge from anions to cations, so they compare only between sites with like neighbours, and to about 0.03 electron. In our tests such counts followed large changes of a gradient, but not always those of about 10%."]}, "run_times": {"this_property": ["Our DFT code, r²SCAN+U single point with electric field gradients (30 atoms, 108 k-points, spin-polarised): 22 s on 16 vCPUs (AMD EPYC).", "Our DFT code, r²SCAN+U single point (30 atoms, 108 k-points, spin-polarised): 28 s on 16 vCPUs (AMD EPYC).", "Together these used 13 vCPU-minutes."]}}